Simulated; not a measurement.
{"formula": "Zn2SnSiN4", "space_group": "I-4", "property": "Seebeck coefficient against doping and temperature", "of": {"carriers": "electrons"}, "method": {"name": "Boltzmann equation at a constant relaxation time, on r²SCAN's bands with spin–orbit coupling", "program": "The DFT code and BoltzTraP2 26.3.1", "known_error": "In our only tests with gaps over 1 eV in r²SCAN, on three oxides and TiCoSb, whose gaps reach 2.2 eV, it fell short of all 14 measured coefficients, typically by a third."}, "notes": ["BoltzTraP2 interpolated the bands from 346 k-points that symmetry leaves distinct, and misses further points near the edges by about 2 meV.", "Each mass is that of one parabolic band with as many electrons and the same conductivity or Seebeck coefficient.", "The values without an axis are for grains of all orientations side by side.", "While one sign of carrier conducts, the coefficient depends on how the relaxation time changes with energy, and not on its length. The second set of values has scattering in proportion to the density of states, which in doped crystals missed measurements by more, nearly always falling short, and sometimes had the wrong sign.", "The highest power factor is sought among the dopings of 10¹⁷ to 10²¹ per cm³ that give the coefficient the carriers' own sign, and leave the Fermi level within 0.5 eV of the gap.", "Doping only moves the Fermi level in the static crystal's bands, which is crude at 10²¹ per cm³. Phonon drag and polarons are left out, and whether the crystal can be so doped or so heated isn't calculated.", "The remaining notes are on the crystal's structure and ground state.", "The gap in r²SCAN is typically 20 to 30% too narrow, by our tests."], "caution": "Some of these results are doubtful; see the notes after them.", "values": {"net_doping_per_cm3": [1e+18, 1e+19, 1e+20, 1e+21], "seebeck_coefficient_microvolt_per_K": {"300 K": [-296, -123, -33, null], "600 K": [-388, -199, -66, null], "900 K": [-443, -251, -96, null]}, "seebeck_coefficient_with_scattering_by_density_of_states_microvolt_per_K": {"300 K": [-246, -85, -14, null], "600 K": [-334, -150, -31, null], "900 K": [-386, -195, -50, null]}, "seebeck_coefficient_by_axis_microvolt_per_K": {"a": {"300 K": [-296, -123, -33, null], "600 K": [-387, -199, -65, null], "900 K": [-443, -250, -95, null]}, "c": {"300 K": [-297, -124, -33, null], "600 K": [-388, -200, -66, null], "900 K": [-444, -251, -96, null]}}, "conductivity_over_relaxation_time_1e18_per_ohm_m_s": {"300 K": [0.13, 1.2, 9.9, null], "600 K": [0.12, 1.2, 9.8, null], "900 K": [0.11, 1.1, 9.5, null]}, "conductivity_over_relaxation_time_by_axis_1e18_per_ohm_m_s": {"a": {"300 K": [0.13, 1.2, 10, null], "600 K": [0.12, 1.2, 9.9, null], "900 K": [0.11, 1.1, 9.6, null]}, "c": {"300 K": [0.12, 1.2, 9.8, null], "600 K": [0.12, 1.1, 9.6, null], "900 K": [0.11, 1.1, 9.3, null]}}, "fermi_level_above_the_conduction_band_bottom_eV": {"300 K": [-0.02, 0.07, 0.32, null], "600 K": [-0.1, 0.04, 0.31, null], "900 K": [-0.2, -0.01, 0.29, null]}, "conductivity_mass_in_electron_masses": {"300 K": [0.22, 0.23, 0.28, null], "600 K": [0.24, 0.24, 0.29, null], "900 K": [0.25, 0.26, 0.3, null]}, "seebeck_mass_in_electron_masses": {"300 K": [0.21, 0.22, 0.24, null], "600 K": [0.22, 0.22, 0.24, null], "900 K": [0.23, 0.23, 0.24, null]}, "highest_power_factor_over_relaxation_time_1e10_W_per_m_K2_s": {"300 K": 1.9, "600 K": 5.1, "900 K": 9.2}, "doping_at_that_power_factor_per_cm3": {"300 K": 8e+18, "600 K": 3e+19, "900 K": 5e+19}, "seebeck_coefficient_at_that_power_factor_microvolt_per_K": {"300 K": -136, "600 K": -135, "900 K": -134}, "gap_of_these_bands_eV": 1.83}, "structure": {"cell": {"a": 4.589, "c": 8.936}, "sites": [["Zn", "2a", 0, 0, 0], ["Zn", "2c", 0, 0.5, 0.25], ["Sn", "2b", 0, 0, 0.5], ["Si", "2d", 0, 0.5, 0.75], ["N", "8g", 0.2197, 0.2762, 0.8626]], "relaxed_in": "r²SCAN", "starting_structure": "a calculated one from the Open Quantum Materials Database"}, "ground_state": {"method": "r²SCAN", "program": "dft", "energy_above_hull_meV_per_atom": 26, "magnetic_order": "none"}, "notes_on_the_results": {"notes": ["The bands have a gap of 1.83 eV, against a gap of 1.84 eV without spin–orbit coupling.", "Within 0.3 eV of their bottom, the conduction bands have minima at Γ (one valley).", "A null Seebeck coefficient at one doping is where the Fermi level would lie over 0.5 eV beyond the gap, which wasn't calculated."]}, "run_times": {"this_property": ["r²SCAN+SOC single point with band energies, 3 runs (8 atoms, 5×5×5 k-mesh): from 8 s (bands at 24 k-points) to 21 s (bands at 295 k-points) on 16 vCPUs (AMD EPYC), summing to 39 s.", "BoltzTraP2, band interpolation and Boltzmann transport (8 atoms, 10 bands, 346 irreducible k-points): 10 s on 4 vCPUs (AMD EPYC).", "BoltzTraP2, band interpolation and search for valleys (8 atoms, 10 bands, 346 irreducible k-points): 6 s on 4 vCPUs (AMD EPYC).", "Together these used 11 vCPU-minutes."]}}